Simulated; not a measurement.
{"formula": "Cu3TiS4", "space_group": "P-43m", "property": "magnetic ground state among collinear orders", "method": {"name": "r²SCAN", "program": "dft", "known_error": "On metals with no moment on V to Ni or in an f shell in our tests, it told rightly whether a magnet has a net moment or is an antiferromagnet in 4 of 7, gave moments to 7 of 18 that have no magnetic order, and made weak magnets' moments several times too large. Its competing phases and elements may have used any of our builds. Put on one zero, their energies agreed within 0.13 meV per atom in nine of ten, but about one magnetic run in fifty ended in another state."}, "notes": ["The moments are spins alone, and a site's is that within a sphere whose radius is about 0.4 of its atom's shortest bond."], "caution": "Some of these results are doubtful; see the notes after them.", "values": {"magnetic_order": "ferromagnetic", "kind_of_order_is_decided_in_this_method": false, "net_moment_μB_per_formula_unit": 0.75, "magnetisation_T": 0.059, "site_moments_μB": {"Cu": 0.14, "S": 0.06}, "spin_polarisation_at_fermi_level_percent": -45, "list_of_orders": [{"order": "parallel spins", "energy_meV_per_magnetic_atom": 0}, {"order": "no moments", "energy_meV_per_magnetic_atom": 2.3}]}, "structure": {"cell": {"a": 5.279}, "sites": [["Cu", "3c", 0, 0.5, 0.5], ["Ti", "1a", 0, 0, 0], ["S", "4e", 0.2505, 0.2505, 0.2505]], "relaxed_in": "r²SCAN", "starting_structure": "a calculated one from the Alexandria database"}, "ground_state": {"method": "r²SCAN", "program": "dft", "energy_above_hull_meV_per_atom": 31}, "notes_on_the_results": {"notes": ["By their coarse meshes of k-points, the list's energies can be several meV off.", "The polarisation is averaged over about 0.1 eV, and is negative since it favours the minority spin.", "Another structure of this formula, one from Alexandria in space group P-43m too but with its atoms arranged differently, lies 11 meV per atom below the crystal.", "The magnetic order is undecided, since the lowest states are too close to rank with confidence. One of them has no moments, and the values are for another. DFT often gives a metal weak moments that the real one lacks, so this one's may not be real.", "This is the lowest state found from 14 collinear starts. The list's distances and energies, per Cu, are from rougher runs with fewer k-points, on the structure relaxed from parallel spins. With the full k-points, and relaxed only where that promised a gain, the best other state lies 1.3 meV per Cu higher.", "It isn't a half-metal: the majority spin has a gap of 1.13 eV, but the Fermi level lies 0.08 eV below it."]}}